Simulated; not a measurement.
{"formula": "Mg2CuAuAs2", "space_group": "Pm", "property": "orbital make-up of the electronic states", "method": {"name": "r²SCAN, with Löwdin's projections of the states", "program": "our DFT code", "known_error": "In our tests on 61 crystals, our DFT code and VASP agreed within 0.05 eV on a centre and 1 point on a share nine times in ten, but another choice of orbitals often changes a share by 10 to 60% of itself, and typically moves a centre by 0.1 eV, or by 0.3 for an early metal's d and 0.7 for a metal's p."}, "notes": ["Our DFT code projects the states on free atoms' orbitals, made orthogonal by Löwdin's method, and our own script averages over energy, so counts and shares are approximate.", "A shell's centre is the mean energy of the middle 80% of its filled states, over all its element's atoms, and its marks are the means around their 10% and 90% points. Its count includes its share of the bonds, so a formally empty shell has one too.", "Energies are from the Fermi level, and states are counted down to −12 eV, or −17 for As 4s and As 4p. A shell may have gaps between its marks, so its centre is a mean and needn't be a level. Weight in a distant band can pull a mark far out, and the centre too.", "Densities of states are of both spins, and are converged to about 5%, except beside narrow peaks and in dips. Those at the Fermi level are averaged over about 0.1 eV, so beside a steep edge they take in its tail.", "The rest of the states lies in shells that aren't named, such as most elements' outer s, or in no orbital, as between the atoms. Most metals' empty p shells aren't projected on, so their neighbours' counts and shares take in part of that weight.", "These states are calculated without spin–orbit coupling, which would split Au 5d."], "caution": "The crystal's structure or ground state is in some doubt; see the notes after the results.", "structure": {"cell": {"a": 7.443, "b": 4.268, "c": 14.188, "beta": 99.59}, "sites": [["Mg", "1a", 0, 0, 0], ["Mg", "1a", 0.241, 0, 0.7511], ["Mg", "1a", 0.4848, 0, 0.5008], ["Mg", "1a", 0.7431, 0, 0.2444], ["Mg", "1b", -0.0039, 0.5, 0.5029], ["Mg", "1b", 0.2399, 0.5, 0.242], ["Mg", "1b", 0.5007, 0.5, 0.0021], ["Mg", "1b", 0.757, 0.5, 0.7561], ["Cu", "1a", 0.1776, 0, 0.5656], ["Cu", "1a", 0.6882, 0, 0.0588], ["Cu", "1a", 0.9371, 0, 0.8163], ["Cu", "1b", 0.1832, 0.5, 0.0563], ["Au", "1a", 0.4281, 0, 0.309], ["Au", "1b", 0.4343, 0.5, 0.8134], ["Au", "1b", 0.6806, 0.5, 0.5667], ["Au", "1b", 0.9329, 0.5, 0.3117], ["As", "1a", 0.1218, 0, 0.3861], ["As", "1a", 0.3683, 0, 0.113], ["As", "1a", 0.6413, 0, 0.8805], ["As", "1a", 0.8877, 0, 0.6359], ["As", "1b", 0.1089, 0.5, 0.8782], ["As", "1b", 0.3501, 0.5, 0.6211], ["As", "1b", 0.6188, 0.5, 0.3754], ["As", "1b", 0.8705, 0.5, 0.1164]], "relaxed_in": "r²SCAN", "starting_structure": "a calculated one from the Open Quantum Materials Database"}, "values": {"filled_shells": {"Cu 3d": {"electrons_per_atom": 9.8, "centre_eV": -4.11, "lower_mark_eV": -4.9, "upper_mark_eV": -3.0}, "Au 5d": {"electrons_per_atom": 9.6, "centre_eV": -6.0, "lower_mark_eV": -6.9, "upper_mark_eV": -4.3}, "As 4s": {"electrons_per_atom": 1.8, "centre_eV": -11.82, "lower_mark_eV": -12.8, "upper_mark_eV": -6.0}, "As 4p": {"electrons_per_atom": 4.4, "centre_eV": -3.98, "lower_mark_eV": -6.9, "upper_mark_eV": -1.4}}, "states_at_the_fermi_level_per_eV_per_atom": 0.028, "mean_states_per_eV_per_atom_in_ranges_from_the_fermi_level": {"−1.5 to 0 eV": 0.15, "−0.3 to 0 eV": 0.038, "0 to 0.3 eV": 0.058, "0 to 1.5 eV": 0.3}, "shares_at_the_fermi_level_percent": {"As 4p": 46, "As 4s": 7, "Cu 3d": 7, "Au 5d": 6, "the rest": 35}, "states_at_the_fermi_level_per_eV_per_atom_of_its_element": {"Cu 3d": 0.011, "Au 5d": 0.009, "As 4s": 0.006, "As 4p": 0.038}}, "ground_state": {"method": "r²SCAN", "program": "our DFT code", "energy_above_hull_meV_per_atom": 61, "magnetic_order": "none"}, "notes_on_the_results": {"notes": ["Within 1.5 eV of the Fermi level the density of states, per eV and atom and averaged over about 0.1 eV, is highest (0.50) at +1.15 eV. Within 1.5 eV of the Fermi level it is lowest (0.022) at −0.05 eV.", "The remaining notes are on the crystal's structure and ground state.", "The ground state's bands, in r²SCAN, touch or overlap only slightly, and that functional can close a real gap."]}, "run_times": {"this_property": ["Our DFT code, r²SCAN single point with density of states (24 atoms, 120 k-points, 675-point k-mesh for the density of states): 4.5 min on 16 vCPUs (AMD EPYC)."]}}